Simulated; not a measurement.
{"formula": "AgGaS2", "space_group": "I-42d", "property": "relaxed structure and ground state", "method": {"name": "PBEsol", "program": "dft", "in_general": "The crystal is relaxed with density functional theory in a plane-wave PAW code, using PBEsol, a GGA functional, with spin. DFT starts from a learned potential's guess (PET-MAD or PET-OMat) where that lies near the starting structure, and from the starting structure too where the guess goes far. A few collinear magnetic orders are tried wherever a moment survives, and the relaxation keeps the starting symmetry unless such an order lowers it. All this is at 0 K, for perfectly ordered crystals, without zero-point energy, spin–orbit coupling, a Hubbard U or long-range dispersion forces."}, "values": {"volume_Å3_per_atom": 20.96, "density_g_per_cm3": 4.79, "formation_energy_eV_per_atom": -0.52, "band_gap_eV": 0.93, "least_direct_gap_eV": 0.93, "magnetic_order": "none"}, "structure": {"cell": {"a": 5.653, "c": 10.493}, "sites": [["Ag", "4a", 0, 0, 0], ["Ga", "4b", 0, 0, 0.5], ["S", "8d", 0.2816, 0.25, 0.125]], "relaxed_in": "PBEsol", "starting_structure": "a measured one from the Crystallography Open Database", "before_relaxation": {"space_group": "I-42d", "cell": {"a": 5.743, "c": 10.26}, "sites": [["Ag", "4a", 0, 0, 0], ["Ga", "4b", 0, 0, 0.5], ["S", "8d", 0.28, 0.25, 0.125]]}}, "measured": ["Measured at an unlisted temperature: a = 5.743 Å and c = 10.260 Å (Hahn et al., Zeitschrift für anorganische und allgemeine Chemie, 1953; COD 1509348). The relaxed volume is 0.9% smaller. In the measured cell, the relaxed fractional coordinates put every atom within 0.01 Å of its measured place."], "notes_on_the_results": {"notes": ["Relaxed AgGaS₂: space group I-42d, 8 atoms in the primitive cell, 20.96 Å³ per atom, 4.79 g/cm³", "Neighbours: Ag has 4 S at 2.50 Å [AgS₄ tetrahedron, angles 106 to 117°]. Ga has 4 S at 2.29 Å [GaS₄ tetrahedron]. S has 2 Ga at 2.29 Å and 2 Ag at 2.50 Å. The shortest Ag–Ag distance is 3.86 Å, Ag–Ga 3.86 Å and Ga–Ga 3.86 Å.", "Formation energy: −0.520 eV per atom, from fcc Ag (space group Fm-3m), α-Ga (space group Cmce) and orthorhombic S₈ (space group Fddd).", "Magnetism: no moments survive from a start with parallel spins.", "Band gap (PBEsol): 0.93 eV, direct, at Γ."]}, "run_times": {"this_calculation": ["PBEsol single point, 3 runs (8 atoms): from 7 s (245 k-points) to 16 s (256 k-points) on 4 vCPUs (Intel Xeon), summing to 37 s.", "PBEsol relaxation (8 atoms, 5×5×5 k-mesh, 6 steps): 99 s on 4 vCPUs (Intel Xeon).", "PBEsol single point with band energies, 2 runs (8 atoms, 147 k-points): 6 s (bands at 3 k-points) and 26 s (bands at 90 k-points) on 4 vCPUs (Intel Xeon).", "Together these used 11 vCPU-minutes."]}}